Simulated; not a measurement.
{"formula": "CeNi3", "space_group": "P6_3/mmc", "property": "plasma frequency and Fermi velocity", "method": {"name": "r²SCAN", "program": "The DFT code and BoltzTraP2 26.3.1", "known_error": "In our tests on 28 metals, its plasma frequencies missed the measured ones by 13% in the median and were mostly too high, most of all in the magnets Fe and FeSn, at 1.7 and 2.6 times the measured."}, "notes": ["BoltzTraP2 interpolated the bands from 160 irreducible k-points. The sums over the Fermi surface are at 300 K, without spin–orbit coupling. The plasma frequency is Drude's, unscreened. All electrons are taken to have one mean free path λ, which isn't calculated. Correlations that make electrons heavier are left out.", "These are the figures of the magnetic order that is given, and can change much with that order.", "Where Ce's 4f states lie at the Fermi level, their correlation can make the real velocity and plasma frequency far lower.", "The remaining notes are on the crystal's structure and ground state.", "r²SCAN leaves the 4f electron of trivalent Ce at the Fermi level, which can make an insulator a metal. A partly filled 4f shell has several states in r²SCAN, and a calculation can end in one that is up to 0.1 eV per atom above the lowest."], "caution": "The crystal's structure or ground state is in some doubt; see the notes after the results.", "structure": {"cell": {"a": 4.888, "c": 16.415}, "sites": [["Ce", "2c", "1/3", "2/3", 0.25], ["Ce", "4f", "1/3", "2/3", 0.0419], ["Ni", "2a", 0, 0, 0], ["Ni", "2b", 0, 0, 0.25], ["Ni", "2d", "1/3", "2/3", 0.75], ["Ni", "12k", 0.166, 0.332, 0.6272]], "relaxed_in": "r²SCAN", "starting_structure": "a measured one from the Crystallography Open Database"}, "values": {"plasma_frequency_eV": 1.81, "rms_fermi_velocity_1e5_m_per_s": 1.46, "resistivity_times_mean_free_path_1e-16_ohm_m2": 24.2, "lowest_plasma_frequency_eV": 1.6, "highest_plasma_frequency_eV": 2.17, "resistivity_times_mean_free_path_along_best_axis_1e-16_ohm_m2": 18.2, "resistivity_times_mean_free_path_along_worst_axis_1e-16_ohm_m2": 29.0, "spin_polarisation_of_current_percent": -14}, "ground_state": {"method": "r²SCAN", "program": "dft", "energy_above_hull_meV_per_atom": 0, "magnetic_order": "ferromagnetic", "kind_of_order_is_decided_in_this_method": false}, "notes_on_the_results": {"notes": ["The plasma frequency is 1.60 eV in the ab plane and 2.17 along c, with a root mean square of 1.81.", "The resistivity times λ is 29.0 × 10⁻¹⁶ Ω m² in the ab plane and 18.2 along c, with a harmonic mean of 24.2.", "The mean plasma frequency is 1.19 eV for the majority spin and 1.36 eV for the minority spin, which add in squares. In these sums the two spins have 0.50 and 0.33 states per eV and atom, with root-mean-square velocities of 1.23 and 1.75 × 10⁵ m/s. With one relaxation time, the current's spin polarisation is 14%, in favour of the minority spin.", "The remaining notes are on the crystal's structure and ground state.", "The magnetic order is undecided, since the lowest states are too close to rank with confidence. DFT often gives a metal weak moments that the real one lacks, so this one's may not be real."]}, "run_times": {"this_property": ["r²SCAN single point with band energies, 7 runs (24 atoms, 300 k-points, spin-polarised): from 49 s (bands at 28 k-points) to 2.4 min (bands at 160 k-points) on 16 vCPUs (AMD EPYC), summing to 12 min.", "BoltzTraP2, band interpolation and Boltzmann transport, 3 runs (24 atoms, 52 bands): from 9 s (28 irreducible k-points) to 11 s (160 irreducible k-points) on 4 vCPUs (Intel Xeon), summing to 30 s.", "Together these used 3.1 vCPU-hours."]}}